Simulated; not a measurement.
{"formula": "K3NpO4(OH)2", "space_group": "Pccn", "property": "Bader charges", "method": {"name": "r²SCAN, with Bader's analysis of the density", "program": "our DFT code", "known_error": "In our tests on over 100 crystals, our DFT code's and VASP's mean charges of an element differed by 0.01 e in the median, and by about 0.3 e at most, in perchlorates, where our DFT code's match a calculation with all the electrons."}, "notes": ["Sites are numbered by element in the order of the structure's list, and are given only where an element's atoms differ by 0.05 e or more.", "A Bader charge is not an oxidation state: in a salt it's usually smaller, and in an alloy it also counts how the atoms share the space.", "Our own script averages the atoms' charges, and gives any maximum of the density on a bond between two like atoms of a non-metal or metalloid to those atoms.", "The values leave out spin–orbit coupling.", "The remaining notes are on the crystal's structure and ground state.", "Where empty 5f levels set the gap, that in r²SCAN can be far narrower than a hybrid functional's, and we haven't tested it against measurement.", "With spin–orbit coupling a gap in r²SCAN is usually too narrow, so it needn't be nearer the real one than the gap without."], "caution": "The crystal's structure or ground state is in some doubt; see the notes after the results.", "structure": {"cell": {"a": 9.95, "b": 10.878, "c": 6.636}, "sites": [["K", "4c", 0.25, 0.25, 0.0901], ["K", "8e", 0.0866, 0.6563, 0.0082], ["Np", "4a", 0, 0, 0], ["O", "8e", 0.0609, 0.1392, 0.853], ["O", "8e", 0.1225, 0.0615, 0.281], ["O", "8e", 0.1455, 0.5972, 0.4011], ["H", "8e", 0.2084, 0.0206, 0.2979]], "relaxed_in": "r²SCAN", "starting_structure": "a calculated one from the Materials Project"}, "values": {"mean_charges_e": {"K": 0.86, "Np": 2.91, "O": -1.11, "H": 0.57}, "charges_of_unlike_sites_e": {"O1": -1.02, "O2": -1.27, "O3": -1.03}, "mean_basin_volumes_Å3": {"K": 19.3, "Np": 13.7, "O": 17.1, "H": 2.4}}, "ground_state": {"method": "r²SCAN", "program": "our DFT code", "energy_above_hull_meV_per_atom": 0, "magnetic_order": "none"}, "notes_on_the_results": {"notes": ["The remaining notes are on the crystal's structure and ground state.", "The ground state's band edges weren't searched for again with spin–orbit coupling, so its gap with that may be too wide."]}, "run_times": {"this_property": ["Our DFT code, r²SCAN single point with Bader charges (48 atoms, 60 k-points): 28 s on 16 vCPUs (AMD EPYC)."]}}